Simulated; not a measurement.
{"material": "PtCd", "space_group": "P4/mmm (123)", "method": "Plane-wave PAW DFT in our DFT code, on a perfect, fully ordered crystal, which may really be disordered, or stable only at another pressure or temperature. The main method, r²SCAN, relaxed it at 0 K within its space group, and searched its primitive cell for a lower electronic or magnetic state. Its Fermi surface is in r²SCAN, PBEsol, LAK (the meta-GGA of Lebeda, Aschebrock and Kümmel), HSE06 and r²SCAN with spin–orbit coupling, all from that structure and any moments, with no further search. Spin–orbit coupling is left out unless it's named. The interpolated bands were cut into sheets at a row of energies, for a thermal mean at 295 K, and Chambers's formula was summed over the electrons' semiclassical orbits on them, without magnetic breakdown. Except in any section on phonons, the scattering isn't calculated. Every state is assumed to have either the same mean free path λ or the same relaxation time, whose size then cancels from the weak-field Hall coefficient.", "definitions": "The Hall tensor R is that of E = (R B) × J, and is negative for electrons. Its mean is a third of its trace. The Hall density is 1/|eR|, from that mean, and counts the carriers only for a single round pocket. ρλ is the resistivity times an equal path, and its mean is that of the mean conductivity. The Hall mobility is the size of the mean R over the mean resistivity, so in an anisotropic metal it mixes directions. It's left out where the anisotropy is extreme, or puts it above the mobility for every choice of axes. The ballistic conductance is per area of the named plane. x lies along a, y in the plane of a and b, and z at right angles to both.", "tests": "Our tests, as shares of a Hall tensor's largest component (or of 0.5e-10 m³/C, if that is more), for assumed scattering: in the main method, finer meshes and sheets moved about 4,000 metals' tensors at 0 K by a median 0.3%, about one in 100 by over 10%, and the worst by 56%. Our own sum over the triangles stands in for the orbits where the usual sheets failed, where ρλ differs over tenfold between directions, or where the tensors at 0 and 295 K lie very far apart. In PBEsol, VASP with BoltzTraP2 repeated 131 cells of up to 8 atoms within a median 2.5% for equal paths and 5% for equal times, though a tenth were over about 20% off, and the worst 73%. The finer settings moved the mean transverse magnetoresistance at 100 T nm by a median 0.3% of itself and up to 20%, where it's over 0.001%. HSE06's k-mesh is twice as coarse as the others', and neither it nor the phonons' meshes were tested.", "lab_check": "Our Hall coefficients missed their lab check, which was fixed beforehand for equal paths. In 15 nonmagnetic compounds at room temperature, two of them silicides and none an aluminide, the main method's differed from the measured ones by a median 59%, with one sign wrong, and 5 of 14 elements' signs were wrong too. For equal times the compounds' differed by 57%, with no sign wrong. With the phonons' own scattering they differed by 39%, with no sign wrong, in the 14 that gave a value. Most of the measurements are of films or were read off figures, and three doubtful ones were left out. Other studies of three of our worst misses, which we looked for only afterwards, differ from those used by up to tenfold and lie nearer to ours, so these figures may overstate our errors up to twofold.", "series": ["Crystals in P4/mmm with 1 Pt and 1 X in the primitive cell: Hall coefficients"], "doubts": ["Some of these results are doubtful; see the notes after them."], "with_the_phonons'_scattering": {"method": "The linearised Boltzmann equation was solved at 295 K, at each functional's own 0 K lattice and without spin–orbit coupling, with harmonic phonons and their couplings from density-functional perturbation theory. It leaves out thermal expansion, anharmonicity, defects and all other scattering. The mean free path is ρλ over the resistivity, averaged over three axes.", "by_method": {"r²SCAN": {"Hall_coefficient_1e-10_m3_C": {"field along a": -0.684, "field along c": 1.55, "mean": 0.061}, "resistivity_uohm_cm": {"along a": 4.47, "along c": 2.67, "mean": 3.65}, "mean_free_path_nm": 30.5, "cell_lengths_A": [2.977, 2.977, 3.841]}, "PBEsol": {"Hall_coefficient_1e-10_m3_C": {"field along a": -0.604, "field along c": 1.74, "mean": 0.178}, "resistivity_uohm_cm": {"along a": 4.29, "along c": 2.53, "mean": 3.48}, "mean_free_path_nm": 30.7, "Hall_mobility_cm2_V_s": 5.1, "cell_lengths_A": [2.944, 2.944, 3.837]}, "RPBE": {"Hall_coefficient_1e-10_m3_C": {"field along a": -0.801, "field along c": 1.33, "mean": -0.09}, "resistivity_uohm_cm": {"along a": 5.56, "along c": 3.21, "mean": 4.47}, "mean_free_path_nm": 26.0, "cell_lengths_A": [3.031, 3.031, 3.917]}}, "the_resistivity's_lab_check": "This method missed its lab check. At room temperature the main method differed from the measured phonon-limited resistivities of 10 compounds by a factor of 1.6 on average (7 too low). Studies of one compound can differ by 70%. It differed from 16 less certain values, most of which include defects' resistance, by a factor of 1.9 on average (15 too low).", "notes_on_the_results": {"doubts": ["With the phonons' scattering, the methods disagree on the mean Hall coefficient's sign."]}}, "Hall_coefficient_at_295_K_for_assumed_scattering_1e-10_m3_C": {"r²SCAN": {"equal_mean_free_paths": {"field along a": -0.531, "field along c": 4.0, "mean": 0.978}, "equal_relaxation_times": {"field along a": -0.456, "field along c": 1.18, "mean": 0.088}}, "PBEsol": {"equal_mean_free_paths": {"field along a": -0.401, "field along c": 4.03, "mean": 1.07}, "equal_relaxation_times": {"field along a": -0.383, "field along c": 1.35, "mean": 0.195}}, "LAK": {"equal_mean_free_paths": {"field along a": -0.612, "field along c": 3.93, "mean": 0.9}, "equal_relaxation_times": {"field along a": -0.512, "field along c": 1.03, "mean": 0.002}}, "HSE06": {"equal_mean_free_paths": {"field along a": -0.649, "field along c": 3.12, "mean": 0.609}, "equal_relaxation_times": {"field along a": -0.535, "field along c": 1.1, "mean": 0.009}}, "r²SCAN with spin–orbit coupling": {"equal_mean_free_paths": {"field along a": -0.6, "field along c": 4.02, "mean": 0.941}, "equal_relaxation_times": {"field along a": -0.434, "field along c": 1.44, "mean": 0.189}}}, "its_mean_for_equal_paths": {"sign": "All 5 methods with a value have it positive, though they share that assumption.", "range_across_methods_1e-10_m3_C": 0.461, "as_percent_of_their_mean_size": 51.0}, "by_band_in_r²SCAN_for_equal_paths": {"about": "The bands near the Fermi level, upwards in energy, but for those with next to no part. Two that a screw axis sticks together on a face of the zone count as one.", "bands": [{"percent_of_the_conductivity": 5.5, "part_of_the_mean_Hall_coefficient_1e-10_m3_C": 0.8}, {"percent_of_the_conductivity": 47.0, "part_of_the_mean_Hall_coefficient_1e-10_m3_C": 1.08}, {"percent_of_the_conductivity": 47.5, "part_of_the_mean_Hall_coefficient_1e-10_m3_C": -0.902}]}, "magnetoresistance": {"about": "The rise of the resistivity in a field, in % and to no finer than 0.001, for equal paths. It depends only on the field times the path. A mean is over fields and currents along x, y and z. These values have no lab check.", "transverse_mean": {"r²SCAN": {"100 T nm": 0.46, "1000 T nm": 17.0}, "PBEsol": {"100 T nm": 0.46, "1000 T nm": 18.0}, "LAK": {"100 T nm": 0.46, "1000 T nm": 17.0}, "HSE06": {"100 T nm": 0.44, "1000 T nm": 16.0}, "r²SCAN with spin–orbit coupling": {"100 T nm": 0.41, "1000 T nm": 17.0}}, "longitudinal_mean": {"r²SCAN": {"100 T nm": 0.096, "1000 T nm": 2.0}, "PBEsol": {"100 T nm": 0.096, "1000 T nm": 2.0}, "LAK": {"100 T nm": 0.097, "1000 T nm": 2.0}, "HSE06": {"100 T nm": 0.097, "1000 T nm": 2.0}, "r²SCAN with spin–orbit coupling": {"100 T nm": 0.061, "1000 T nm": 1.7}}, "in_r²SCAN_at_100_T_nm": {"field along x": {"current along x": 0.095, "current along y": 0.34, "current along z": 0.27}, "field along y": {"current along x": 0.34, "current along y": 0.095, "current along z": 0.27}, "field along z": {"current along x": 0.77, "current along y": 0.77, "current along z": 0.098}}}, "Fermi_surface": {"r²SCAN": {"rho_lambda_1e-16_ohm_m2": {"along a": 12.6, "along c": 9.32, "mean": 11.3}, "mean_speed_1e5_m_s": 12.2, "ballistic_conductance_1e15_S_m2": {"(001)": 0.764, "(100)": 0.656, "(110)": 0.599, "(101)": 0.668, "(111)": 0.64}}, "PBEsol": {"rho_lambda_1e-16_ohm_m2": {"along a": 12.8, "along c": 9.12, "mean": 11.3}, "mean_speed_1e5_m_s": 11.4, "ballistic_conductance_1e15_S_m2": {"(001)": 0.777, "(100)": 0.653, "(110)": 0.595, "(101)": 0.668, "(111)": 0.639}}, "LAK": {"rho_lambda_1e-16_ohm_m2": {"along a": 12.4, "along c": 9.49, "mean": 11.3}, "mean_speed_1e5_m_s": 12.5, "ballistic_conductance_1e15_S_m2": {"(001)": 0.753, "(100)": 0.66, "(110)": 0.604, "(101)": 0.671, "(111)": 0.645}}, "HSE06": {"rho_lambda_1e-16_ohm_m2": {"along a": 14.0, "along c": 9.09, "mean": 11.8}, "mean_speed_1e5_m_s": 14.2, "ballistic_conductance_1e15_S_m2": {"(001)": 0.773, "(100)": 0.612, "(110)": 0.548, "(101)": 0.638, "(111)": 0.602}}, "r²SCAN with spin–orbit coupling": {"rho_lambda_1e-16_ohm_m2": {"along a": 13.1, "along c": 9.68, "mean": 11.7}, "mean_speed_1e5_m_s": 11.4, "ballistic_conductance_1e15_S_m2": {"(001)": 0.734, "(100)": 0.632, "(110)": 0.572, "(101)": 0.644, "(111)": 0.614}}}, "at_0_K": {"Hall_coefficient_1e-10_m3_C": {"r²SCAN": {"equal_mean_free_paths": {"field along a": -0.531, "field along c": 4.03, "mean": 0.989}, "equal_relaxation_times": {"field along a": -0.457, "field along c": 1.19, "mean": 0.092}}}, "largest_change_of_a_component_with_finer_meshes_and_sheets_in_r²SCAN": {"equal_mean_free_paths": {"1e-10_m3_C": 0.006, "percent_of_the_largest_component": 0.2}, "equal_relaxation_times": {"1e-10_m3_C": 0.0, "percent_of_the_largest_component": 0.0}}}, "copper_calculated_likewise": {"Hall_coefficient_at_295_K_1e-10_m3_C": {"with_the_phonons'_scattering": {"r²SCAN": -0.399, "PBEsol": -0.389, "RPBE": -0.477}, "equal_mean_free_paths": {"r²SCAN": -0.357, "PBEsol": -0.358, "LAK": -0.35, "HSE06": -0.375}, "equal_relaxation_times": {"r²SCAN": -0.452, "PBEsol": -0.453, "LAK": -0.444, "HSE06": -0.472}}, "transverse_magnetoresistance_at_100_T_nm_percent": {"r²SCAN": 0.027, "PBEsol": 0.027, "LAK": 0.027, "HSE06": 0.028}}, "structure_in_r²SCAN": {"conventional_cell": {"lengths_A": [2.9768, 2.9768, 3.8414], "angles_deg": [90.0, 90.0, 90.0]}, "primitive_vectors_A": [[2.9768, 0.0, 0.0], [0.0, 2.9768, 0.0], [0.0, 0.0, 3.8414]], "fractional_sites": [["Pt", 0.0, 0.0, 0.0], ["Cd", 0.5, 0.5, 0.5]]}, "notes_on_the_results": {"doubts": ["The mean Hall coefficient's sign depends on the scattering: r²SCAN's for equal paths is the opposite of that for the phonons' own scattering in RPBE, and so may be wrong."]}, "run_times": ["r²SCAN relaxation of the crystal, with a search for lower electronic states, in our DFT code (2 atoms): 31 s on 32 vCPUs (AMD EPYC).", "r²SCAN Fermi sheets at 295 K, with their orbits in a magnetic field, in our DFT code (2 atoms): 252 s on 16 vCPUs (Intel Xeon).", "r²SCAN Fermi sheets at 0 K, with their orbits in a magnetic field, in our DFT code, 2 runs (2 atoms): 22 to 43 s each on 16 vCPUs (AMD EPYC, AMD EPYC 9755).", "PBEsol Fermi sheets at 295 K, with their orbits in a magnetic field, in our DFT code (2 atoms): 58 s on 16 vCPUs (AMD EPYC).", "LAK Fermi sheets at 295 K, with their orbits in a magnetic field, in our DFT code (2 atoms): 123 s on 16 vCPUs (Intel Xeon).", "HSE06 Fermi sheets at 295 K, with their orbits in a magnetic field, in our DFT code (2 atoms): 33 s on 16 vCPUs (AMD EPYC).", "r²SCAN with spin–orbit coupling Fermi sheets at 295 K, with their orbits in a magnetic field, in our DFT code (2 atoms): 131 s on 16 vCPUs (AMD EPYC 9755).", "r²SCAN phonons and their Hall coefficient, in our DFT code (2 atoms): 281 s on 32 vCPUs (AMD EPYC).", "PBEsol relaxation of the crystal, with a search for lower electronic states, in our DFT code (2 atoms): 51 s on 32 vCPUs (AMD EPYC 9755).", "PBEsol phonons and their Hall coefficient, in our DFT code (2 atoms): 147 s on 32 vCPUs (AMD EPYC).", "RPBE relaxation of the crystal, with a search for lower electronic states, in our DFT code (2 atoms): 26 s on 32 vCPUs (Intel Xeon).", "RPBE phonons and their Hall coefficient, in our DFT code (2 atoms): 514 s on 32 vCPUs (Intel Xeon)."]}